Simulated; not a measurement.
{"formula": "PbRuO3", "space_group": "Pnma", "property": "electric field gradients and quadrupole couplings", "method": {"name": "r²SCAN", "program": "dft", "known_error": "In our tests on 74 crystals, none a known magnet or with a U, 83 quadrupole couplings lay typically 10% from the measured ones, but small ones can be far off, and in four salts with nearly degenerate d orbitals Fe's Mössbauer splittings were mostly 1.6 to 3 times too large."}, "notes": ["The gradients are for atoms at rest. Vzz is the tensor's principal value of largest size. A coupling is the size of eQVzz/h, for the isotope's tabulated quadrupole moment Q (Stone, IAEA, INDC(NDS)-0833, 2021). A site's number counts its element's sites in the structure's order.", "Spin–orbit coupling is left out, which can move the gradients at and beside Pb. In our tests it moved some heavy elements' by next to nothing, and Bi's in Bi₂Se₃ by over half.", "We haven't compared a gradient at Pb with measurement, so the known error doesn't cover it.", "The gradients are those of the magnetic state, whose order, uneven filling of the orbitals or slight distortion can give a site a gradient or an asymmetry that the structure's symmetry forbids. Where it makes a site's atoms differ, the largest is given. An NQR line leaves out the hyperfine field of that order, which would split it.", "The remaining notes are on the crystal's structure and ground state.", "Without a U, r²SCAN can turn an insulating oxide or halide with moments into a metal.", "The magnetic orders were compared without spin–orbit coupling, which is strong on Ru, and can change which is lowest.", "r²SCAN can give a metal moments that are too large, or that the real one lacks, and can choose the wrong order."], "caution": "Some of these results are doubtful; see the notes after them.", "values": {"sites": {"Pb": {"Vzz_1e21_V_per_m2": -9.03, "asymmetry": 0.62}, "Ru": {"Vzz_1e21_V_per_m2": null}, "O1": {"Vzz_1e21_V_per_m2": 8.51, "asymmetry": 0.17, "Vzz_axis": "along b (towards a neighbouring Ru)", "isotope": "17O", "quadrupole_coupling_size_MHz": 5.27, "highest_NQR_line_MHz": 1.57}, "O2": {"Vzz_1e21_V_per_m2": 8.69, "asymmetry": 0.12, "Vzz_axis": "towards a neighbouring Ru", "isotope": "17O", "quadrupole_coupling_size_MHz": 5.38, "highest_NQR_line_MHz": 1.61}}}, "structure": {"cell": {"a": 5.58, "b": 7.862, "c": 5.642}, "sites": [["Pb", "4c", 0.0124, 0.25, 0.4928], ["Ru", "4a", 0, 0, 0], ["O", "4c", -0.0035, 0.25, 0.9383], ["O", "8d", 0.2305, 0.5353, 0.7308]], "relaxed_in": "r²SCAN", "starting_structure": "a calculated one from the Materials Cloud three-dimensional crystals database, as copied in the data set Massive Atomic Diversity"}, "ground_state": {"method": "r²SCAN", "program": "dft", "energy_above_hull_meV_per_atom": 103, "magnetic_order": "ferromagnetic"}, "notes_on_the_results": {"notes": ["In 10²¹ V/m², Vzz comes out as −0.37 (asymmetry 0.75) at Ru. That isn't given as a value, since it changes much with the k-points.", "By Löwdin's projections, O1's p orbital along the axis of Vzz holds 1.51 electrons, and the two across it 1.70 each on average; O2's p orbital along the axis of Vzz holds 1.51 electrons, and the two across it 1.71 each on average. These counts move charge from anions to cations, so they compare only between sites with like neighbours, and to about 0.03 electron. In our tests an imbalance of under 0.2 electron followed the gradient poorly.", "At Pb, a coarser mesh of k-points may change the gradient by up to a quarter, or by 0.04 × 10²¹ V/m² where it is small.", "The remaining notes are on the crystal's structure and ground state.", "Another structure of this formula, one built by analogy with a form of PbOsO₃, in space group Fd-3m, lies 37 meV per atom below the crystal."]}, "run_times": {"this_property": ["r²SCAN single point with electric field gradients, 2 runs (20 atoms, spin-polarised): 36 s (350 k-points) and 59 s (768 k-points) on 16 vCPUs (AMD EPYC).", "r²SCAN single point (20 atoms, 512 k-points, spin-polarised): 75 s on 16 vCPUs (AMD EPYC).", "Together these used 45 vCPU-minutes."]}}